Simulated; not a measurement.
{"formula": "Y2MgSn2", "space_group": "Immm", "property": "magnetic ground state among collinear orders", "method": {"name": "r²SCAN", "program": "dft", "known_error": "On metals with no moment on V to Ni or in an f shell in our tests, it told rightly whether a magnet has a net moment or is an antiferromagnet in 4 of 7, gave moments to 7 of 18 that have no magnetic order, and made weak magnets' moments several times too large. Its competing phases and elements may have used any of our builds. Put on one zero, their energies agreed within 0.13 meV per atom in nine of ten, but about one magnetic run in fifty ended in another state."}, "notes": ["The moments are spins alone, and a site's is that within a sphere whose radius is about 0.4 of its atom's shortest bond.", "The values with spin–orbit coupling rest on a further run, with no atom moved and the spins started along c. All the others leave it out."], "caution": "Some of these results are doubtful; see the notes after them.", "structure": {"cell": {"a": 4.542, "b": 6.47, "c": 9.041}, "sites": [["Y", "4i", 0, 0, 0.2992], ["Mg", "2b", 0, 0.5, 0.5], ["Sn", "4g", 0, 0.2723, 0]], "relaxed_in": "r²SCAN", "starting_structure": "a calculated one from the Alexandria database"}, "values": {"magnetic_order": "ferromagnetic", "kind_of_order_is_decided_in_this_method": true, "net_moment_μB_per_formula_unit": 1.2, "magnetisation_T": 0.11, "site_moments_μB": {"Y": 0.23, "Mg": 0.06}, "spin_polarisation_at_fermi_level_percent": -28, "with_spin_orbit": {"sizes_of_spin_moments_μB": {"Y": 0.23}, "net_spin_moment_μB_per_formula_unit": 1.19}, "without_it_on_the_same_k_points": {"sizes_of_spin_moments_μB": {"Y": 0.23}, "net_spin_moment_μB_per_formula_unit": 1.19}, "list_of_orders": [{"order": "parallel spins", "energy_meV_per_magnetic_atom": 0}, {"order": "no moments", "energy_meV_per_magnetic_atom": 25}]}, "ground_state": {"method": "r²SCAN", "program": "dft", "energy_above_hull_meV_per_atom": 82}, "notes_on_the_results": {"notes": ["By their coarse meshes of k-points, the list's energies can be several meV off.", "The polarisation is averaged over about 0.1 eV, and is negative since it favours the minority spin.", "Another structure of this formula, one built by analogy with a form of Y₂MgGe₂, in space group P4/mbm, lies 68 meV per atom below the crystal.", "DFT often gives a metal weak moments that the real one lacks, so this one's may not be real.", "This is the lowest state found from 12 collinear starts. The list's distances and energies, per Y, are from rougher runs with fewer k-points, on the structure relaxed from parallel spins. With the two compared states relaxed and with the full k-points, the best other state lies 23 meV per Y higher."]}}